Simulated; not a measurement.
{"formula": "Mg2Ni2Ge", "space_group": "Immm", "property": "optical response and colour of a metal", "method": {"name": "r²SCAN", "program": "dft", "known_error": "In our tests on 21 metals, its reflectance near 633 nm missed the measured one by 4 percentage points in the median, but by 19 to 28 in copper, TiN and AuAl₂, and in an earlier test by 38 in VN."}, "notes": ["The spectrum is that of independent particles, without local fields or spin–orbit coupling. The free electrons' damping isn't calculated, but taken as 0.1 eV. The transitions between bands are smeared by 0.1 eV, and their lifetimes, which would smooth peaks and dips, are left out.", "A reflectance is a flat surface's at normal incidence, and the colour is that of its mirror reflection in daylight. They and ε are means over polarisations. The film is free-standing and has that mean ε, and the sunlight is AM1.5G. The sphere is far smaller than the wavelength, and a value for a range is a mean over photon energy. The dip is the lowest clear local minimum from 390 to 750 nm, and its place is only rough.", "The lowest plasmon is taken as the first energy at which ε₁ rises through zero with an ε₂ under 2, or under 5 if that zero is sharp. The strongest peak of energy loss can lie far higher. Over 8 eV ε₁ often grazes zero, so the plasmon can be many eV wide, and another zero could have counted. Its energy hasn't been tested against measurement."], "structure": {"cell": {"a": 3.848, "b": 4.989, "c": 7.867}, "sites": [["Mg", "4i", 0, 0, 0.3065], ["Ni", "4g", 0, 0.2569, 0], ["Ge", "2b", 0, 0.5, 0.5]], "relaxed_in": "r²SCAN", "starting_structure": "a calculated one from the Alexandria database"}, "values": {"unscreened_plasma_energy_of_free_electrons_eV": 5.45, "least_unscreened_plasma_energy_over_polarisations_eV": 3.23, "polarisation_of_plasmon_and_onset": "along a", "lowest_plasmon_eV": 15.93, "interband_onset_eV": null, "reflectance_percent": {"450 nm": 46, "550 nm": 51, "633 nm": 55, "650 nm": 55}, "permittivity_at_633_nm": {"ε1": -3.8, "ε2": 12}, "dip_in_reflectance": {"wavelength_nm": 400, "reflectance_percent": 42}, "interband_ε2": {"0.5 eV": 51, "0.75 eV": 45, "1 eV": 26, "1.25 eV": 16, "1.5 eV": 13, "2 eV": 11, "3 eV": 10, "5 eV": 6.2}, "plasmonic_quality_−ε1/ε2_at_633_nm": 0.32, "colour_CIELAB": {"L*": 77, "a*": 1, "b*": 5, "C*": 5}, "sunlight_absorbed_by_an_opaque_piece_percent": 39, "daylight_through_a_10_nm_film_percent": 37, "width_of_hyperbolic_range_eV": 0.0, "absorption_of_a_small_sphere_in_water_um2_per_um3": {"400 to 700 nm": 20, "700 to 1350 nm": 6.2}, "mean_interband_ε2_from_800_to_2500_nm": 30}, "ground_state": {"method": "r²SCAN", "program": "dft", "energy_above_hull_meV_per_atom": 57, "magnetic_order": "none"}, "notes_on_the_results": {"notes": ["The free electrons' plasma energy is 5.45 eV (8.0 along a, 3.8 along b and 3.2 along c). The plasmon is given for light polarised along a, where the crystal conducts best. That polarisation's ε₁ first rises through zero at 3.11 eV, but with an ε₂ of 9.3 that is too damped to count as a plasmon. The lowest zero that is sharp, or has little loss, is the plasmon at 15.93 eV.", "Up to 8 eV, the mean ε₂ of the transitions between bands has local peaks of 64 at 0.6 eV and 15 at 3.4 eV. For light polarised along a, the ε₂ of the transitions between bands is already over 1 at 0.3 eV, the lowest energy that is looked at, so no onset is given. A clear window, in which it stays under 1 just above the plasmon, is looked for only where the plasmon lies under 5 eV.", "At 633 nm, by axis, ε is −13 + 10i along a, 2.8 + 11i along b and −0.73 + 14i along c. Depending on the polarisation, it reflects 75% along a, 41% along b and 49% along c, a contrast of 34 points.", "The absorption of a small sphere of it in water has no strong, clear peak between 0.5 and 5 eV, but rises to 83 μm² per μm³ by 5 eV. The sphere's plasmon needs ε₁ near −3.5 and a small ε₂.", "From 1.73 eV to 3.11 eV, ε₁ is negative for one polarisation and positive for another, and that is the widest of several such stretches. But to count as hyperbolic it has to be larger in size than ε₂ in both, and no such range is 0.05 eV wide. Within that stretch it comes nearest at 2.64 eV, where ε is −4.7 + 7.5i along a, 7.3 + 12i along b and −0.64 + 13i along c."]}, "run_times": {"this_property": ["r²SCAN single point with independent-particle optics (5 atoms, 864 k-points, 70 bands, k·p interpolation between the k-points): 71 s on 4 vCPUs (AMD EPYC)."]}}